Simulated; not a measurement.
{"formula": "La6Zn5", "space_group": "Immm", "property": "plasma frequency and Fermi velocity", "method": {"name": "r²SCAN", "program": "The DFT code and BoltzTraP2 26.3.1", "known_error": "In our tests on 28 metals, its plasma frequencies missed the measured ones by 13% in the median and were mostly too high, most of all in the magnets Fe and FeSn, at 1.7 and 2.6 times the measured."}, "notes": ["BoltzTraP2 interpolated the bands from 2002 irreducible k-points. The sums over the Fermi surface are at 300 K, without spin–orbit coupling. The plasma frequency is Drude's, unscreened. All electrons are taken to have one mean free path λ, which isn't calculated. Correlations that make electrons heavier are left out."], "structure": {"cell": {"a": 5.237, "b": 7.533, "c": 15.693}, "sites": [["La", "4g", 0, 0.2491, 0], ["La", "8l", 0, 0.2472, 0.3374], ["Zn", "2b", 0, 0.5, 0.5], ["Zn", "4i", 0, 0, 0.1702], ["Zn", "4j", 0.5, 0, 0.3252]], "relaxed_in": "r²SCAN", "starting_structure": "a calculated one from the Alexandria database"}, "values": {"plasma_frequency_eV": 2.9, "rms_fermi_velocity_1e5_m_per_s": 2.96, "resistivity_times_mean_free_path_1e-16_ohm_m2": 18.8, "lowest_plasma_frequency_eV": 2.72, "highest_plasma_frequency_eV": 3.0, "resistivity_times_mean_free_path_along_best_axis_1e-16_ohm_m2": 17.8, "resistivity_times_mean_free_path_along_worst_axis_1e-16_ohm_m2": 21.0}, "ground_state": {"method": "r²SCAN", "program": "dft", "energy_above_hull_meV_per_atom": 41, "magnetic_order": "none"}, "notes_on_the_results": {"notes": ["The plasma frequency is 3.00 eV along a, 2.96 along b and 2.72 along c, with a root mean square of 2.90. On their own k-mesh, these sums have 1.03 states per eV and atom at the Fermi level.", "The resistivity times λ is 17.8 × 10⁻¹⁶ Ω m² along a, 17.9 along b and 21.0 along c, with a harmonic mean of 18.8."]}, "run_times": {"this_property": ["r²SCAN single point with band energies, 10 runs (11 atoms, 144 k-points): from 11 s (bands at 50 k-points) to 59 s (bands at 1,001 k-points) on 16 vCPUs (AMD EPYC), summing to 6.0 min.", "BoltzTraP2, band interpolation and Boltzmann transport, 5 runs (11 atoms, 8 bands): from 3 s (50 irreducible k-points) to 23 s (2,002 irreducible k-points) on 4 vCPUs (AMD EPYC), summing to 37 s.", "Together these used 99 vCPU-minutes."]}}